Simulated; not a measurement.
{"material": "PbHfO₃/BiInO₃ on BiInO₃(001)", "family": "junctions of perovskite oxides", "design": {"substrate": "BiInO3", "face": "001", "first": "PbHfO3", "second": "BiInO3"}, "junction": "PbHfO₃/BiInO₃ on BiInO₃(001)", "structure": "perovskite", "substrate": "BiInO₃", "face": "(001)", "method": {"program": "dft", "version": "0.2.0 for most permittivities and relaxations of superlattices", "settings": "PAW at 520 eV. Each layer is relaxed in r²SCAN as a strained bulk crystal. Its band edges are those of a dielectric-dependent hybrid, which is PBE0 with its share of exact exchange set once to the inverse of the layer's electronic permittivity in r²SCAN. r²SCAN adds the shifts from a finer k-mesh and from spin–orbit coupling. The potentials at the atoms of an r²SCAN superlattice line up the two layers, whose middles are held while the interfaces relax, and the barriers are the mean of its two interfaces'."}, "check_against_measurements": {"summary": "The barrier for holes was compared with five measured junctions (Schafranek et al., 2011; Treske et al., 2015; Baniecki et al., 2017; Kim et al., 2019; Hoffmann et al., 2026), which are too few for a verdict. Two of the five are photoemission values that their authors think 0.3 and 0.4 eV too small, and two more junctions were left out since laboratories disagree. Its mean error was 0.58 eV in a value, more than the measured values' mean size of 0.34 eV, and 0.43 eV in a change between two junctions, which beats predicting no change (0.73 eV) only through one of the five. Two barriers calculated as 1.1 eV were measured as 0.16 and 0.30 eV, and one calculated as −0.54 eV as 0.15 eV. HSE06, which hadn't been chosen beforehand, did better on the same five, with 0.37 eV in a value and 0.16 eV in a change. The barrier for electrons did worse than predicting no change, with a mean error of 1.2 eV on six junctions, whose values were derived from valence offsets and gaps, or from tunnelling fits that their authors call underestimates (Kim et al., 2017 and 2019; Cho et al., 2021). Alloys and the gaps are unchecked.", "properties": {"barrier for holes": {"bar": "missed, with too few cases, an error in a change of 0.43 eV, against a bar of 0.35 and 0.73 for predicting no change, and an error in a value of 0.58 eV, against a bar of 0.17", "least_change_taken_as_resolved": "0.75 eV"}}, "failed": {"barrier for electrons": "an error in a change of 0.83 eV, against a bar of 0.13 and 0.27 for predicting no change"}}, "warnings": "An alloy is one small ordered cell, the interfaces are undoped, and the atoms don't vibrate. Whether a layer could be grown, or would relax its strain, separate or take another structure, is untested. Each bulk layer keeps a centre of inversion, so a ferroelectric is calculated unpolarised. The superlattice's free planes can polarise. In five junctions with a titanate, barring their moves in the plane changed the r²SCAN line-up by up to 0.05 eV. Relaxed in the DFT code's r²SCAN, eleven alloys' lattice constants lay from 0.1% below to 0.8% above the interpolated ones, so an alloy's strains can be out by that much. Two B cations in equal amounts are in rock-salt order, whose gap may be far from a random alloy's. The layers share an AO plane at one interface and a BO₂ plane at the other, and the barriers are the mean of the two. Those planes leave no charge even where the cations' valences differ, so any electron gas is left out.", "definitions": "The barrier for electrons is the second layer's conduction edge less the first's, and that for holes is the first's valence edge less the second's. Of the four methods, the last is the result, and the only one that the check against measurements speaks of. The substrate only sets the lattice in the plane. Strain is positive under tension, against a lattice that in an alloy is interpolated linearly between calculated ones.", "barriers_from_the_first_layer_into_the_second_eV": {"r²SCAN": {"electrons": -0.204, "holes": -0.05}, "HSE06": {"electrons": -0.156, "holes": -0.001}, "dielectric-dependent hybrid": {"electrons": -0.183, "holes": 0.003}, "that hybrid with spin–orbit coupling": {"electrons": -0.205, "holes": 0.018}}, "calculated_alignment": "between straddling and staggered, as one barrier is under 0.1 eV", "layers": [{"material": "PbHfO₃", "is_an_ordered_model_of_an_alloy": false, "strains_along_the_cell_vectors_in_the_plane_percent": [-0.38, -0.38], "principal_strains_in_the_plane_percent": [-0.38, -0.38], "strain_along_the_growth_percent": 0.27, "mean_bonds_A": {"Hf–O": 2.087}, "mean_B_O_B_angles_degrees": {"in the plane": 158.8, "across the plane": 159.9}, "electronic_permittivity_r2scan": 5.77, "share_of_exact_exchange": 0.173, "orbitals_of_the_edges_r2scan": {"valence": {"O 2p": 0.762, "Pb 6s": 0.229}, "conduction": {"O 2s": 0.153, "O 2p": 0.069, "Hf 5s": 0.009, "Hf 6s": 0.009, "Hf 5d": 0.092, "Pb 6p": 0.668}}, "gap_eV": {"r²SCAN": 3.268, "HSE06": 3.844, "dielectric-dependent hybrid": 3.989, "that hybrid with spin–orbit coupling": 3.618}, "structure_before_relaxing_A": {"symbols": ["O", "O", "O", "O", "O", "O", "O", "O", "O", "O", "O", "O", "Hf", "Hf", "Hf", "Hf", "Pb", "Pb", "Pb", "Pb"], "cell": [[5.792, 0.0, 0.0], [0.0, 5.792, 0.0], [0.0, 0.0, 8.240724]], "positions": [[1.3032, 1.5928, -0.206024], [4.1992, 1.3032, 0.206024], [1.5928, 4.4888, -0.206024], [4.4888, 4.1992, 0.206024], [0.289592, 0.0, 2.060181], [2.606408, 2.896, 2.060181], [1.3032, 1.5928, 4.326386], [4.1992, 1.3032, 3.914338], [1.5928, 4.4888, 4.326386], [4.4888, 4.1992, 3.914338], [-0.289592, 0.0, 6.180543], [3.185592, 2.896, 6.180543], [0.0, 0.0, 0.0], [2.896, 2.896, 0.0], [0.0, 0.0, 4.120362], [2.896, 2.896, 4.120362], [2.896, 0.0, 2.060181], [0.0, 2.896, 2.060181], [2.896, 0.0, 6.180543], [0.0, 2.896, 6.180543]]}, "structure_after_relaxing_A": {"symbols": ["O", "O", "O", "O", "O", "O", "O", "O", "O", "O", "O", "O", "Hf", "Hf", "Hf", "Hf", "Pb", "Pb", "Pb", "Pb"], "cell": [[5.792, 0.0, 0.0], [0.0, 5.792, 0.0], [0.0, 0.0, 8.244408]], "positions": [[1.254752, 1.639887, 7.973534], [4.150752, 1.256113, 0.270874], [1.641248, 4.535887, 7.973534], [4.537248, 4.152113, 0.270874], [0.364068, 0.038383, 2.061102], [2.531932, 2.934383, 2.061102], [1.254752, 1.639887, 4.393078], [4.150752, 1.256113, 3.85133], [1.641248, 4.535887, 4.393078], [4.537248, 4.152113, 3.85133], [5.427932, -0.038383, 6.183306], [3.260068, 2.857617, 6.183306], [0.0, 0.0, -0.0], [2.896, 2.896, -0.0], [0.0, 0.0, 4.122204], [2.896, 2.896, 4.122204], [2.920156, -0.069519, 2.061102], [-0.024156, 2.826481, 2.061102], [2.871844, 0.069519, 6.183306], [0.024156, 2.965519, 6.183306]]}}, {"material": "BiInO₃", "is_an_ordered_model_of_an_alloy": false, "strains_along_the_cell_vectors_in_the_plane_percent": [0.0, 0.0], "principal_strains_in_the_plane_percent": [0.0, 0.0], "strain_along_the_growth_percent": -0.2, "mean_bonds_A": {"In–O": 2.182}, "mean_B_O_B_angles_degrees": {"in the plane": 140.2, "across the plane": 137.7}, "electronic_permittivity_r2scan": 5.78, "share_of_exact_exchange": 0.173, "orbitals_of_the_edges_r2scan": {"valence": {"O 2p": 0.772, "In 4d": 0.006, "Bi 6s": 0.2, "Bi 6p": 0.021}, "conduction": {"O 2s": 0.158, "O 2p": 0.066, "In 5s": 0.282, "In 5p": 0.054, "Bi 6s": 0.019, "Bi 6p": 0.42}}, "gap_eV": {"r²SCAN": 3.014, "HSE06": 3.686, "dielectric-dependent hybrid": 3.809, "that hybrid with spin–orbit coupling": 3.432}, "structure_before_relaxing_A": {"symbols": ["O", "O", "O", "O", "O", "O", "O", "O", "O", "O", "O", "O", "In", "In", "In", "In", "Bi", "Bi", "Bi", "Bi"], "cell": [[5.792, 0.0, 0.0], [0.0, 5.792, 0.0], [0.0, 0.0, 8.191]], "positions": [[1.3032, 1.5928, -0.204778], [4.1992, 1.3032, 0.204778], [1.5928, 4.4888, -0.204778], [4.4888, 4.1992, 0.204778], [0.289596, 0.0, 2.04775], [2.606404, 2.896, 2.04775], [1.3032, 1.5928, 4.300278], [4.1992, 1.3032, 3.890722], [1.5928, 4.4888, 4.300278], [4.4888, 4.1992, 3.890722], [-0.289596, 0.0, 6.14325], [3.185596, 2.896, 6.14325], [0.0, 0.0, 0.0], [2.896, 2.896, 0.0], [0.0, 0.0, 4.0955], [2.896, 2.896, 4.0955], [2.896, 0.0, 2.04775], [0.0, 2.896, 2.04775], [2.896, 0.0, 6.14325], [0.0, 2.896, 6.14325]]}, "structure_after_relaxing_A": {"symbols": ["O", "O", "O", "O", "O", "O", "O", "O", "O", "O", "O", "O", "In", "In", "In", "In", "Bi", "Bi", "Bi", "Bi"], "cell": [[5.792, 0.0, 0.0], [0.0, 5.792, 0.0], [0.0, 0.0, 8.174928]], "positions": [[1.026918, 1.819899, 7.691001], [3.922918, 1.076101, 0.483927], [1.869082, 4.715899, 7.691001], [4.765082, 3.972101, 0.483927], [0.757773, 0.227139, 2.043732], [2.138227, 3.123139, 2.043732], [1.026918, 1.819899, 4.571391], [3.922918, 1.076101, 3.603537], [1.869082, 4.715899, 4.571391], [4.765082, 3.972101, 3.603537], [5.034227, -0.227139, 6.131196], [3.653773, 2.668861, 6.131196], [-0.0, 0.0, -0.0], [2.896, 2.896, -0.0], [0.0, 0.0, 4.087464], [2.896, 2.896, 4.087464], [2.942286, -0.217598, 2.043732], [-0.046286, 2.678402, 2.043732], [2.849714, 0.217598, 6.131196], [0.046286, 3.113598, 6.131196]]}}], "superlattice": {"thicknesses_A": {"BiInO₃": 22.5, "PbHfO₃": 26.8}, "atoms_held": [1, 3, 6, 8, 11, 14, 17, 20, 23, 26, 29, 31, 34, 36, 39, 42, 45, 48, 51, 53, 56, 59, 63, 66, 70, 73, 76, 79, 82, 85, 89, 92, 95, 98, 102, 105, 108, 111, 115, 118], "structure_before_relaxing_A": {"symbols": ["O", "O", "O", "O", "O", "O", "O", "O", "O", "O", "O", "O", "O", "O", "O", "O", "O", "O", "O", "O", "O", "O", "O", "O", "O", "O", "O", "O", "O", "O", "O", "O", "O", "In", "In", "In", "In", "In", "In", "In", "In", "In", "In", "In", "Bi", "Bi", "Bi", "Bi", "Bi", "Bi", "Bi", "Bi", "Bi", "Bi", "Bi", "O", "O", "O", "O", "O", "O", "O", "O", "O", "O", "O", "O", "O", "O", "O", "O", "O", "O", "O", "O", "O", "O", "O", "O", "O", "O", "O", "O", "O", "O", "O", "O", "O", "O", "O", "O", "O", "O", "O", "Hf", "Hf", "Hf", "Hf", "Hf", "Hf", "Hf", "Hf", "Hf", "Hf", "Hf", "Hf", "Hf", "Pb", "Pb", "Pb", "Pb", "Pb", "Pb", "Pb", "Pb", "Pb", "Pb", "Pb", "Pb", "Pb"], "cell": [[5.792, 0.0, 0.0], [0.0, 5.792, 0.0], [0.0, 0.0, 49.275378]], "positions": [[1.026918, 1.819899, 48.791451], [1.026918, 1.819899, 7.691001], [1.026918, 1.819899, 15.865929], [3.922918, 1.076101, 8.658855], [3.922918, 1.076101, 16.833783], [1.869082, 4.715899, 48.791451], [1.869082, 4.715899, 7.691001], [1.869082, 4.715899, 15.865929], [4.765082, 3.972101, 8.658855], [4.765082, 3.972101, 16.833783], [0.757773, 0.227139, 2.043732], [0.757773, 0.227139, 10.21866], [0.757773, 0.227139, 18.393588], [2.138227, 3.123139, 2.043732], [2.138227, 3.123139, 10.21866], [2.138227, 3.123139, 18.393588], [1.026918, 1.819899, 4.571391], [1.026918, 1.819899, 12.746319], [1.026918, 1.819899, 20.921247], [3.922918, 1.076101, 3.603537], [3.922918, 1.076101, 11.778465], [3.922918, 1.076101, 19.953393], [1.869082, 4.715899, 4.571391], [1.869082, 4.715899, 12.746319], [1.869082, 4.715899, 20.921247], [4.765082, 3.972101, 3.603537], [4.765082, 3.972101, 11.778465], [4.765082, 3.972101, 19.953393], [5.034227, 5.564861, 6.131196], [5.034227, 5.564861, 14.306124], [3.653773, 2.668861, 6.131196], [3.653773, 2.668861, 14.306124], [3.653773, 2.668861, 22.481052], [0.0, -0.0, -0.0], [0.0, -0.0, 8.174928], [0.0, -0.0, 16.349856], [2.896, 2.896, 8.174928], [2.896, 2.896, 16.349856], [0.0, -0.0, 4.087464], [0.0, -0.0, 12.262392], [0.0, -0.0, 20.43732], [2.896, 2.896, 4.087464], [2.896, 2.896, 12.262392], [2.896, 2.896, 20.43732], [2.942286, 5.574402, 2.043732], [2.942286, 5.574402, 10.21866], [2.942286, 5.574402, 18.393588], [5.745714, 2.678402, 2.043732], [5.745714, 2.678402, 10.21866], [5.745714, 2.678402, 18.393588], [2.849714, 0.217598, 6.131196], [2.849714, 0.217598, 14.306124], [0.046286, 3.113598, 6.131196], [0.046286, 3.113598, 14.306124], [0.046286, 3.113598, 22.481052], [1.254752, 1.639887, 24.27128], [1.254752, 1.639887, 32.515688], [1.254752, 1.639887, 40.760096], [4.150752, 1.256113, 24.813028], [4.150752, 1.256113, 33.057436], [4.150752, 1.256113, 41.301844], [4.150752, 1.256113, 0.270874], [1.641248, 4.535887, 24.27128], [1.641248, 4.535887, 32.515688], [1.641248, 4.535887, 40.760096], [4.537248, 4.152113, 24.813028], [4.537248, 4.152113, 33.057436], [4.537248, 4.152113, 41.301844], [4.537248, 4.152113, 0.270874], [0.364068, 0.038383, 26.603256], [0.364068, 0.038383, 34.847664], [0.364068, 0.038383, 43.092072], [2.531932, 2.934383, 26.603256], [2.531932, 2.934383, 34.847664], [2.531932, 2.934383, 43.092072], [1.254752, 1.639887, 28.935232], [1.254752, 1.639887, 37.17964], [1.254752, 1.639887, 45.424048], [4.150752, 1.256113, 28.393484], [4.150752, 1.256113, 36.637892], [4.150752, 1.256113, 44.8823], [1.641248, 4.535887, 28.935232], [1.641248, 4.535887, 37.17964], [1.641248, 4.535887, 45.424048], [4.537248, 4.152113, 28.393484], [4.537248, 4.152113, 36.637892], [4.537248, 4.152113, 44.8823], [5.427932, 5.753617, 22.481052], [5.427932, 5.753617, 30.72546], [5.427932, 5.753617, 38.969868], [5.427932, 5.753617, 47.214276], [3.260068, 2.857617, 30.72546], [3.260068, 2.857617, 38.969868], [3.260068, 2.857617, 47.214276], [-0.0, 0.0, 24.542154], [-0.0, 0.0, 32.786562], [-0.0, 0.0, 41.03097], [2.896, 2.896, 24.542154], [2.896, 2.896, 32.786562], [2.896, 2.896, 41.03097], [2.896, 2.896, 0.0], [-0.0, 0.0, 28.664358], [-0.0, 0.0, 36.908766], [-0.0, 0.0, 45.153174], [2.896, 2.896, 28.664358], [2.896, 2.896, 36.908766], [2.896, 2.896, 45.153174], [2.920156, 5.722481, 26.603256], [2.920156, 5.722481, 34.847664], [2.920156, 5.722481, 43.092072], [5.767844, 2.826481, 26.603256], [5.767844, 2.826481, 34.847664], [5.767844, 2.826481, 43.092072], [2.871844, 0.069519, 22.481052], [2.871844, 0.069519, 30.72546], [2.871844, 0.069519, 38.969868], [2.871844, 0.069519, 47.214276], [0.024156, 2.965519, 30.72546], [0.024156, 2.965519, 38.969868], [0.024156, 2.965519, 47.214276]]}, "structure_after_relaxing_A": {"symbols": ["O", "O", "O", "O", "O", "O", "O", "O", "O", "O", "O", "O", "O", "O", "O", "O", "O", "O", "O", "O", "O", "O", "O", "O", "O", "O", "O", "O", "O", "O", "O", "O", "O", "In", "In", "In", "In", "In", "In", "In", "In", "In", "In", "In", "Bi", "Bi", "Bi", "Bi", "Bi", "Bi", "Bi", "Bi", "Bi", "Bi", "Bi", "O", "O", "O", "O", "O", "O", "O", "O", "O", "O", "O", "O", "O", "O", "O", "O", "O", "O", "O", "O", "O", "O", "O", "O", "O", "O", "O", "O", "O", "O", "O", "O", "O", "O", "O", "O", "O", "O", "O", "Hf", "Hf", "Hf", "Hf", "Hf", "Hf", "Hf", "Hf", "Hf", "Hf", "Hf", "Hf", "Hf", "Pb", "Pb", "Pb", "Pb", "Pb", "Pb", "Pb", "Pb", "Pb", "Pb", "Pb", "Pb", "Pb"], "cell": [[5.792, 0.0, 0.0], [0.0, 5.792, 0.0], [0.0, 0.0, 49.275378]], "positions": [[1.134505, 1.813005, 49.039475], [1.026918, 1.819899, 7.691001], [0.978844, 1.852239, 15.887253], [3.922918, 1.076101, 8.658855], [3.85353, 1.057512, 16.755302], [1.902105, 4.712831, 49.10014], [1.869082, 4.715899, 7.691001], [1.831384, 4.724582, 15.87226], [4.765082, 3.972101, 8.658855], [4.604629, 4.103122, 16.980369], [0.720329, 0.233875, 2.07977], [0.757773, 0.227139, 10.21866], [0.7078, 0.288105, 18.354582], [2.229906, 3.108974, 2.04706], [2.138227, 3.123139, 10.21866], [2.174737, 3.109897, 18.397192], [1.053819, 1.818474, 4.560616], [1.026918, 1.819899, 12.746319], [0.949034, 1.874646, 20.670141], [4.036517, 1.145943, 3.525657], [3.922918, 1.076101, 11.778465], [3.9792, 1.084489, 19.86921], [1.906159, 4.729534, 4.557492], [1.869082, 4.715899, 12.746319], [1.636482, 4.534826, 20.98043], [4.793815, 3.948316, 3.652955], [4.765082, 3.972101, 11.778465], [4.787815, 3.897362, 20.240535], [5.033606, 5.562517, 6.140478], [5.034227, 5.564861, 14.306124], [3.663779, 2.661442, 6.143645], [3.653773, 2.668861, 14.306124], [3.486789, 2.878648, 22.528567], [0.017916, -0.06267, 0.01641], [0.0, 0.0, 8.174928], [-0.031318, -0.001941, 16.33885], [2.896, 2.896, 8.174928], [2.889572, 2.912162, 16.351397], [0.001063, -0.012958, 4.103035], [0.0, 0.0, 12.262392], [-0.006282, 0.016419, 20.424852], [2.924307, 2.887031, 4.095136], [2.896, 2.896, 12.262392], [2.871486, 2.842423, 20.45881], [2.907222, 5.5462, 1.991299], [2.942286, 5.574402, 10.21866], [2.960774, 5.572965, 18.292697], [5.73353, 2.617732, 2.072994], [5.745714, 2.678402, 10.21866], [5.830841, 2.606111, 18.522221], [2.845484, 0.210921, 6.142645], [2.849714, 0.217598, 14.306124], [0.046536, 3.110275, 6.11031], [0.046286, 3.113598, 14.306124], [-0.025917, 3.277594, 22.283336], [1.339228, 1.578254, 24.247238], [1.254752, 1.639887, 32.515688], [1.245198, 1.657325, 40.768204], [4.220625, 1.283353, 24.90023], [4.150752, 1.256113, 33.057436], [4.175915, 1.293593, 41.3081], [4.003637, 1.193366, 0.476777], [1.652832, 4.500254, 24.242361], [1.641248, 4.535887, 32.515688], [1.642686, 4.551804, 40.763401], [4.530011, 4.184536, 24.89632], [4.537248, 4.152113, 33.057436], [4.503248, 4.191128, 41.304259], [4.605708, 4.011172, 0.505981], [0.399466, -0.100254, 26.625045], [0.364068, 0.038383, 34.847664], [0.364387, 0.105851, 43.086189], [2.567026, 2.949103, 26.614991], [2.531932, 2.934383, 34.847664], [2.518613, 2.992735, 43.08682], [1.310062, 1.591187, 28.964767], [1.254752, 1.639887, 37.17964], [1.285585, 1.619327, 45.38664], [4.187681, 1.264832, 28.407036], [4.150752, 1.256113, 36.637892], [4.243952, 1.371413, 44.846618], [1.626691, 4.495472, 28.978361], [1.641248, 4.535887, 37.17964], [1.606496, 4.520188, 45.395311], [4.529753, 4.166321, 28.397913], [4.537248, 4.152113, 36.637892], [4.425683, 4.263994, 44.868408], [5.345038, 5.531908, 22.549711], [5.432486, 5.707145, 30.732384], [5.427932, 5.753617, 38.969868], [5.424904, 5.969398, 47.196317], [3.283193, 2.865855, 30.735356], [3.260068, 2.857617, 38.969868], [3.19158, 2.958426, 47.24288], [0.025009, 0.047285, 24.594594], [0.0, 0.0, 32.786562], [-0.004166, -0.009314, 41.026068], [2.918173, 2.875135, 24.562081], [2.896, 2.896, 32.786562], [2.895674, 2.891009, 41.027625], [2.85614, 2.861708, 0.001124], [0.020779, 0.018896, 28.680714], [0.0, 0.0, 36.908766], [-0.007652, -0.043856, 45.140856], [2.899612, 2.88575, 28.673488], [2.896, 2.896, 36.908766], [2.892759, 2.87355, 45.135066], [2.972177, 5.709878, 26.629405], [2.920156, 5.722481, 34.847664], [2.917968, 5.631871, 43.084505], [5.741281, 2.980754, 26.610821], [5.767844, 2.826481, 34.847664], [5.765405, 2.707571, 43.083181], [2.833062, 0.019701, 22.566453], [2.868289, 0.062673, 30.727631], [2.871844, 0.069519, 38.969868], [2.87286, -0.103605, 47.174357], [0.020634, 3.01141, 30.731781], [0.024156, 2.965519, 38.969868], [0.013991, 2.66305, 47.168789]]}}, "run_times": ["r²SCAN relaxation of a strained layer in the DFT code, 4 runs (20 atoms): 31 to 65 s each on 16 vCPUs (AMD EPYC, Intel Xeon).", "r²SCAN bands and permittivity of a strained layer in the DFT code, 2 runs (20 atoms): 115 to 190 s each on 16 vCPUs (Intel Xeon).", "r²SCAN, HSE06, dielectric-dependent hybrid and spin–orbit levels of a strained layer in the DFT code, 2 runs (20 atoms): 171 to 431 s each on 16 vCPUs (AMD EPYC, Intel Xeon).", "r²SCAN relaxation of the superlattice (120 atoms): 711 s on 16 vCPUs (Intel Xeon)."]}